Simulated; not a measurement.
{"formula": "NaZnGaF6", "space_group": "P-31c", "property": "electric field gradients and quadrupole couplings", "method": {"name": "r²SCAN", "program": "dft", "known_error": "In our tests on 74 crystals, 83 quadrupole couplings of various elements lay typically 10% from the measured ones, and within 25% four times in five, though small ones can be far off."}, "notes": ["The gradients are for atoms at rest. Vzz is the tensor's principal value of largest size. A coupling is the size of eQVzz/h, for the isotope's tabulated quadrupole moment Q (Stone, IAEA, INDC(NDS)-0833, 2021).", "The remaining notes are on the crystal's structure and ground state.", "The gap of a halide in r²SCAN is typically 25 to 35% too narrow, by our tests."], "caution": "Some of these results are doubtful; see the notes after them.", "values": {"sites": {"Na": {"Vzz_1e21_V_per_m2": -0.051, "asymmetry": 0.0, "isotope": "23Na", "quadrupole_coupling_size_MHz": 0.129, "highest_NQR_line_MHz": 0.064}, "Zn": {"Vzz_1e21_V_per_m2": 2.19, "asymmetry": 0.0, "isotope": "67Zn", "quadrupole_coupling_size_MHz": 6.46, "highest_NQR_line_MHz": 1.94}, "Ga": {"Vzz_1e21_V_per_m2": 1.35, "asymmetry": 0.0, "Vzz_axis": "along c", "isotope": "69Ga", "quadrupole_coupling_size_MHz": 5.6, "highest_NQR_line_MHz": 2.8}, "F": {"Vzz_1e21_V_per_m2": -7.64, "asymmetry": 0.88}}}, "structure": {"cell": {"a": 5.196, "c": 9.619}, "sites": [["Na", "2b", 0, 0, 0], ["Zn", "2c", "1/3", "2/3", 0.25], ["Ga", "2d", "2/3", "1/3", 0.25], ["F", "12i", 0.0196, 0.3726, 0.6409]], "relaxed_in": "r²SCAN", "starting_structure": "a calculated one from the Alexandria database"}, "ground_state": {"method": "r²SCAN", "program": "dft", "energy_above_hull_meV_per_atom": 0, "magnetic_order": "none"}, "notes_on_the_results": {"notes": ["By Löwdin's projections, Ga's p orbital along the axis of Vzz holds 0.35 electrons, and the two across it 0.38 each on average. These counts move charge from anions to cations, so they compare only between sites with like neighbours, and to about 0.03 electron. In our tests an imbalance of under 0.2 electron followed the gradient poorly.", "Where the asymmetry is near 1, Vzz's sign and axis say little."]}, "run_times": {"this_property": ["r²SCAN single point with electric field gradients (18 atoms, 196 k-points): 22 s on 4 vCPUs (Intel Xeon).", "r²SCAN single point (18 atoms, 196 k-points): 34 s on 4 vCPUs (Intel Xeon).", "Together these used 3.7 vCPU-minutes."]}}